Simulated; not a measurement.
{"property": "capture of carriers at a defect's level", "host": "β-Si₃N₄", "formula": "Si3N4", "space_group": "P6_3/m", "defect": "Ge on a site of Si next to Mg on a site of Si", "symbol": "Ge_Si–Mg_Si", "level": "(-1/-2)", "series": ["Capture at the levels of Ge_Si–Mg_Si in β-Si₃N₄", "Capture at the (-1/-2) level of Ge_Si in β-Si₃N₄, alone and with a neighbouring defect", "Capture at the (-1/-2) level of Mg_Si in β-Si₃N₄, alone and with a neighbouring defect"], "method": "Every value is calculated by DFT, and not measured, in our plane-wave PAW DFT code. Each is under its method's name: the screened hybrid HSE06; DD-r²SCAN, which is r²SCAN with a share of 1/ε∞ = 0.248 of unscreened exact exchange; the middle-range hybrid HISS; or plain r²SCAN, whose gap is too narrow. The cell has 168 sites, on r²SCAN's lattice, with one mean-value k-point and smooth cutoffs centred on 480 eV (HSE06 and HISS) and 510 eV (DD-r²SCAN and r²SCAN). Each charge's start came from a search of many sites, shapes and spins in r²SCAN and HSE06, on an earlier build. HSE06 relaxed those starts. To find two states that a downhill path joins, one charge's structure is then given the other charge and relaxed. Each method relaxed both states at those spins, and followed each along the line through the minima, with closed shells kept unpolarised. Lower electronic states were searched for at both minima's structures, and not at the other points. The points take a looser SCF tolerance than the default, which moved a test's energy by under 0.2 meV. Where the carrier leaves its orbital on the defect, the difference of the two curves is extended as a straight line. Levels have Kumagai and Oba's correction (Phys. Rev. B 89, 195205), and count from that method's own band edges. The ions beyond the cell are added, as a second vibration that a point charge displaces, to the relaxation energies, Huang–Rhys factors, light, barriers and cross-sections. Cross-sections follow Alkauskas, Yan and Van de Walle (Phys. Rev. B 90, 075202), on each method's anharmonic curves. All take HSE06's electron–phonon coupling with the bands within 26 meV of the edge, uncorrected for the cell's charge, and a point charge's Sommerfeld factor at HSE06's harmonic mean mass. That analysis is by our own code. There is no spin–orbit coupling, dispersion term, vibrational entropy or narrowing of the gap by vibrations.", "lab_check": {"result": "This kind missed most of the marks that were set before it was compared with measurements. Only its levels passed. The figures are HSE06's, mostly for Si, Ge and GaN, and no gate oxide or silicon nitride was checked.", "levels": "Passed in HSE06 and DD-r²SCAN, and missed in the other two. 55 of 57 were found, and missed by 0.13 eV on average (10% of the gap), and by up to 0.67. DD-r²SCAN's missed by 0.13, HISS's by 0.18 and r²SCAN's by 0.28. Differences within a host missed by 0.14 eV, which is 90% of their mean size, though those over 0.2 eV had the right sign in 93% of pairs. The only three in oxides (Ga₂O₃ and ZnO) were all about 0.4 eV too shallow (34 to 71% of their depth). HSE06's gaps of GaN and AlN are 8% too narrow, and the other hybrids' 5 to 16% too wide. Oxides' gaps may be further off.", "relaxation_energies": "Missed. 20 were too large by 0.17 eV on average (53% of the measured mean), as an offset and not a factor, and the other hybrids' were larger still. In GaN about 0.07 eV of that comes from how the measured ones are defined. Changes within a host were good to 28%, and those over 0.1 eV had the right sign in 96% of pairs. Ten phonon energies were 37% too low, largely as they leave out the ions beyond the cell.", "light": "Missed. All 16 energies were too low, by 0.45 eV on average (17%; DD-r²SCAN's missed by 12% and HISS's by 11%) and by up to 1.3 in ZnO, though changes over 0.2 eV within a host all had the right sign. Ten widths in GaN were within 11% on average, but their order was unreliable.", "cross_sections": "Missed badly. 30 of 44 got a value. The 16 that release under three times their relaxation energy were off by a median factor of 10, and by up to 10⁵. The other 14 were off by a median factor of about 6,000, and by up to 10¹⁰ or more, nearly all too low, as were all 7 at attractive centres.", "barriers": "Missed. The cross-sections' own had a value for only 11, which missed by 0.02 eV on average, or as much as their size. Of the 16 classical barriers on the curves, 8 were under 0.1 eV, and the rest were 0.12 to 2.3 eV. So a high barrier or a small cross-section here doesn't show that the real capture is slow."}, "known_error": "A random sample, of 69 levels of 25 defects, was repeated in HSE06 in a cell about twice as large, at one k-point. In gaps over 2 eV the levels moved by 0.3% of the gap on average, the relaxation energies by 1.5% of their mean and the barriers by 5% of theirs. In narrower gaps those were 1.3%, 7% and 27%, the last mostly in a few cases. Cross-sections typically moved under twofold, but at worst by over 10⁵ (in Ge). By the later, fuller set of those repeats, about one in nine distances between the minima, and one in seven Huang–Rhys factors, moved by 10% or more. Searching 26 crossings in all coordinates changed their barriers by about 20% of their mean, and lowered 5 by over 0.1 eV. In a small cell, VASP's HSE06 repeated 172 sums of the two relaxation energies to 0.3% of their mean in the wider gaps, and to 0.5% in the narrower. In one more it ended in another electronic state, and was 55% higher. A barrier that rests on an extended curve is rough. Searching 61 defects again, with three times the random moves, found a lower state at 7 of their 183 stable charges (4%).", "definitions": "Q is the mass-weighted distance along the straight line from the higher charge's minimum (x = 0) to the lower's (x = 1). A charge's relaxation energy is its energy at the other's structure above its own minimum. Its phonon energy is from the cell's curvature along Q about that minimum, and its Huang–Rhys factor counts the phonons in its relaxation. A barrier on the curves is the least classical energy at which the two states meet, with the carrier at its band's edge. Tunnelling or a crossing off the line can make a real activation energy far lower, and a repulsive centre's field adds to it. Marcus's is (released − λ)²/4λ, for the mean relaxation energy λ, where the two are within twofold. A capture is inverted if it releases more than the final charge's relaxation energy. Light's energies are vertical ones, between the level and that band's edge. They're given where they lie in the gap and both charges keep the carrier on the defect, and don't show that it glows. A width is at half height, for a Gaussian. It takes one vibration along the line for all those in the cell, and so is narrower than they would give wherever soft and stiff ones both take part. A cross-section is for direct capture by many phonons alone, into one final structure, and is the coefficient over √(3kT/m), with the density-of-states mass. It leaves out capture through excited or hydrogen-like states, other vibrations, Auger capture and light, so a real one can be far larger. The carrier is taken to be in its band, though many oxides trap holes by themselves. A host's atom between the sites, with an empty site beside it, has sometimes just swung aside by about 1 Å, with its bonds whole. A small v is a vacancy.", "notes_with_values_in_HSE06_unless_they_name_another_method": ["Some of these results are doubtful; see the notes after them."], "band_gap_eV": {"HSE06": 5.77, "DD-r²SCAN": 6.95, "HISS": 6.62, "r²SCAN": 4.99}, "level_above_valence_band_eV": {"HSE06": 1.54, "DD-r²SCAN": 2.14, "HISS": 2.03, "r²SCAN": 1.03}, "distance_between_the_minima_u½Å": {"HSE06": 1.22, "DD-r²SCAN": 1.27, "HISS": 1.28, "r²SCAN": 1.11}, "longest_move_of_an_atom_Å": {"HSE06": 0.1, "DD-r²SCAN": 0.1, "HISS": 0.1, "r²SCAN": 0.09}, "part_of_each_relaxation_energy_from_ions_beyond_the_cell_eV": 0.21, "states": [{"charge": -1, "net_spin_μB": 1, "structure_in_HSE06": "One Ge lies on a 4-fold site of Si, with 4 N at 1.81 to 1.82 Å. One Mg lies on a 4-fold site of Si, with 4 N at 1.92 to 2.00 Å. Those two atoms are 3.23 Å apart.", "relaxation_is_a_rough_one_from_an_extended_curve_in": "r²SCAN", "relaxation_energy_eV": {"HSE06": 0.76, "DD-r²SCAN": 0.87, "HISS": 0.92, "r²SCAN": 0.62}, "phonon_energy_meV": {"HSE06": 56, "DD-r²SCAN": 58, "HISS": 59, "r²SCAN": 53}, "Huang_Rhys_factor": {"HSE06": 11.0, "DD-r²SCAN": 13.0, "HISS": 14.0, "r²SCAN": 9.4}}, {"charge": -2, "net_spin_μB": 0, "structure_in_HSE06": "One Ge lies on a 4-fold site of Si, with 4 N at 1.73 to 1.85 Å. One Mg lies on a 4-fold site of Si, with 4 N at 1.93 to 1.95 Å. Those two atoms are 3.09 Å apart.", "relaxation_energy_eV": {"HSE06": 0.89, "DD-r²SCAN": 0.97, "HISS": 1.01, "r²SCAN": 0.77}, "phonon_energy_meV": {"HSE06": 64, "DD-r²SCAN": 66, "HISS": 67, "r²SCAN": 64}, "Huang_Rhys_factor": {"HSE06": 12.0, "DD-r²SCAN": 13.0, "HISS": 14.0, "r²SCAN": 10.0}}], "electron_capture": {"reaction": "Ge_Si–Mg_Si(-1) + e⁻ → Ge_Si–Mg_Si(-2)", "centre": "repulsive", "energy_released_eV": {"HSE06": 4.23, "DD-r²SCAN": 4.81, "HISS": 4.59, "r²SCAN": 3.96}, "barrier_on_the_curves_eV": {"HSE06": "over 2.5", "DD-r²SCAN": "over 2.5", "HISS": "over 2.5", "r²SCAN": "over 2.5"}, "Marcus's_barrier_eV": {"HSE06": "over 2.5", "DD-r²SCAN": "over 2.5", "HISS": "over 2.5", "r²SCAN": "over 2.5"}, "emitted_light_eV": {"HSE06": 3.34, "DD-r²SCAN": 3.84, "HISS": 3.58, "r²SCAN": 3.19}, "its_width_at_0_K_eV": {"HSE06": 0.63, "DD-r²SCAN": 0.65, "HISS": 0.66, "r²SCAN": 0.61}, "absorbed_light_that_frees_the_carrier_eV": {"HSE06": 4.99, "DD-r²SCAN": 5.68, "HISS": 5.51}, "doubts_on_the_cross_section": "In HSE06 the capture releases over three times its relaxation energy, where one vibration gives far too little, and other routes usually take over. The coupling along the line is very weak, as it is where symmetry forbids it, so other vibrations, or a band just past the edge, may carry the capture.", "direct_multiphonon_cross_section_at_300_K_cm²": {"HSE06": "under 1e-24", "DD-r²SCAN": "under 1e-24", "HISS": "under 1e-24", "r²SCAN": "under 1e-24"}, "in_HSE06": {"coupling_eV_per_u½Å": 0.0005, "coupling_taken_at": "Ge_Si–Mg_Si(-2)", "Sommerfeld_factor_at_300_K": 0.0019}}, "hole_capture": {"reaction": "Ge_Si–Mg_Si(-2) + h⁺ → Ge_Si–Mg_Si(-1)", "centre": "attractive", "energy_released_eV": {"HSE06": 1.54, "DD-r²SCAN": 2.14, "HISS": 2.03, "r²SCAN": 1.03}, "barrier_rests_on_an_extended_curve_in": "HSE06, DD-r²SCAN, HISS and r²SCAN", "barrier_on_the_curves_eV": {"r²SCAN": 0.07}, "Marcus's_barrier_eV": {"HSE06": 0.15, "DD-r²SCAN": 0.4, "HISS": 0.3, "r²SCAN": 0.04}, "emitted_light_eV": {"HSE06": 0.78, "DD-r²SCAN": 1.27, "HISS": 1.11}, "its_width_at_0_K_eV": {"HSE06": 0.53, "DD-r²SCAN": 0.59, "HISS": 0.61}, "absorbed_light_that_frees_the_carrier_eV": {"HSE06": 2.43, "DD-r²SCAN": 3.11, "HISS": 3.04, "r²SCAN": 1.8}, "doubts_on_the_cross_section": "An attractive centre often captures much faster through its hydrogen-like states. A value over 4.2e-14 cm² passes what s-wave scattering allows at 300 K, so it only shows that the capture is very fast.", "direct_multiphonon_cross_section_at_300_K_cm²": {"HSE06": 7.2e-15, "DD-r²SCAN": 1.3e-16, "HISS": 6.9e-16, "r²SCAN": 8.4e-14}, "its_range_among_the_hybrids_in_decades": 1.7, "in_HSE06": {"coupling_eV_per_u½Å": 0.045, "coupling_taken_at": "Ge_Si–Mg_Si(-1)", "Sommerfeld_factor_at_300_K": 41.0, "coefficient_at_300_K_cm³_per_s": 8.3e-08, "cross_section_cm²": {"150 K": 1.2e-14, "450 K": 6.8e-15}, "its_activation_energy_near_300_K_eV": -0.01}}, "agreement_between_methods": {"the_level_lies": {"in the gap's lower half": "HSE06, DD-r²SCAN, HISS and r²SCAN"}, "the_lower_barrier_on_the_curves_is": {"the hole's": "HSE06, DD-r²SCAN, HISS and r²SCAN"}, "the_electron's_capture_is": {"inverted": "HSE06, DD-r²SCAN, HISS and r²SCAN"}, "the_hole's_capture_is": {"inverted": "HSE06, DD-r²SCAN, HISS and r²SCAN"}, "range_of_λ_among_the_hybrids_as_percent_of_its_mean": 15}, "atoms_in_HSE06": {"orbital_that_takes_the_carrier": "By Löwdin's projections at x = 0.5 and one k-point, which can make like atoms differ, it has 64% on N4 (mostly p), 8% on N9 (mostly p) and 8% on N10 (mostly p), and 3% on the half of the atoms that is furthest from the defect.", "bonds_and_near_distances_that_change_most_Å_from_-1_to_-2": ["Si1–N4 1.729 → 1.635", "N4–Ge1 1.823 → 1.735", "N4–Mg1 2.003 → 1.927", "Si1–N8 1.721 → 1.752", "Si1–N12 1.723 → 1.751", "Si1–N11 1.722 → 1.751"], "columns": "atom | place at x = 0, in Å from the defect's middle | move to x = 1, in Å | moments at x = 0 and 1, in μB | Bader charges likewise", "nearest_atoms": ["Ge1 | -1.60 0.21 0.00 | 0.07 -0.05 0.00 | 0.03 0.00 | 2.26 2.26", "Mg1 | 1.60 -0.21 0.00 | -0.07 -0.04 0.00 | 0.01 0.00 | 1.70 1.70", "N1 | -1.60 1.17 1.53 | 0.00 -0.01 0.00 | 0.01 0.00 | -2.15 -2.18", "N2 | -1.60 1.17 -1.53 | 0.00 -0.01 0.00 | 0.01 0.00 | -2.15 -2.18", "N3 | -3.06 -0.88 0.00 | -0.01 0.02 0.00 | 0.00 0.00 | -2.19 -2.21", "N4 | -0.24 -1.00 0.00 | 0.00 0.00 0.00 | 0.66 0.00 | -1.55 -2.09", "N5 | 2.37 -0.77 -1.67 | 0.00 0.02 -0.01 | 0.01 0.00 | -2.38 -2.39", "N6 | 2.37 -0.77 1.66 | 0.00 0.02 0.01 | 0.01 0.00 | -2.38 -2.39", "N7 | 1.19 1.68 0.00 | 0.02 -0.01 0.00 | 0.00 0.00 | -2.38 -2.38", "N8 | 1.23 -3.34 0.00 | -0.01 0.01 0.00 | 0.00 0.00 | -2.40 -2.40", "Si1 | -0.38 -2.73 0.00 | -0.01 0.09 0.00 | 0.04 0.00 | 3.19 3.19", "N9 | -0.15 -0.88 2.84 | 0.00 0.00 0.10 | 0.07 0.00 | -2.34 -2.39", "N10 | -0.15 -0.88 -2.84 | 0.00 0.00 -0.10 | 0.07 0.00 | -2.34 -2.39", "N11 | -1.18 -3.15 1.46 | 0.00 -0.01 0.01 | 0.02 0.00 | -2.39 -2.40", "N12 | -1.18 -3.15 -1.46 | 0.00 -0.01 -0.01 | 0.02 0.00 | -2.39 -2.40"]}, "curves_in_HSE06": {"columns": "x | Q in u½Å | the cell's energy in eV above its own minimum, of Ge_Si–Mg_Si(-1) | of Ge_Si–Mg_Si(-2). Brackets mark a point that the curve leaves out, as one charge's electrons are changing their state there or before it, and a dash one that wasn't obtained.", "points": ["-2.23 | -2.73 | 2.586 | 6.172", "-1.62 | -1.98 | 1.389 | 4.208", "-1.04 | -1.27 | 0.592 | 2.668", "-0.50 | -0.61 | 0.137 | 1.487", "0.00 | 0.00 | 0.000 | 0.687", "0.25 | 0.31 | 0.035 | 0.393", "0.50 | 0.61 | 0.141 | 0.178", "0.75 | 0.92 | 0.317 | 0.045", "1.00 | 1.22 | 0.555 | 0.000", "1.44 | 1.76 | (0.945) | 0.149", "1.88 | 2.30 | – | 0.613", "2.31 | 2.83 | – | 1.415", "2.75 | 3.37 | – | 2.618"]}, "host_crystal": {"primitive_cell_Å": ["0.0000 0.0000 -2.9061", "3.8027 -6.5865 0.0000", "-7.6055 0.0000 0.0000"], "supercell_matrix": [[0, 2, 1], [0, 1, -1], [-4, -1, 0]], "nearest_image_Å": 13.2, "means_over_directions_in_r²SCAN": {"optical_permittivity": 4.02, "static_permittivity": 7.75, "mean_longitudinal_optical_phonon_meV": 130}, "masses_of_one_band_and_valley_in_HSE06": {"electron": {"density_of_states": 0.71, "harmonic_mean": 0.47}, "hole": {"density_of_states": 1.0, "harmonic_mean": 0.96}}}, "notes_on_the_results": {"notes_with_values_in_HSE06_unless_they_name_another_method": ["This Ge_Si–Mg_Si(-2) lies 0.04 eV above the lowest that was found at that charge. The level between the two charges' lowest states is at 1.50 eV from the valence band's edge.", "In the search for starts this pair at -2 lay above its separated parts at every Fermi level, so there it isn't bound, and would last only while they can't move."]}, "run_times": ["HSE06 relaxation and search for lower electronic states in our DFT code, 3 runs (168 atoms): 19 to 22 s each on one H100.", "HSE06 in our DFT code: both charges' relaxations, the points of both curves, and the searches for lower electronic states (168 atoms): 156 s on one H100.", "HSE06 relaxation of the perfect supercell, and band edges in the primitive cell, in our DFT code (168 atoms): 27 s on one H200.", "HSE06 electron–phonon couplings with the band edges in our DFT code (168 atoms): 115 s on one H100.", "DD-r²SCAN in our DFT code: both charges' relaxations, the points of both curves, and the searches for lower electronic states (168 atoms): 173 s on one H100.", "DD-r²SCAN relaxation of the perfect supercell, and band edges in the primitive cell, in our DFT code (168 atoms): 17 s on one H200.", "HISS in our DFT code: both charges' relaxations, the points of both curves, and the searches for lower electronic states (168 atoms): 169 s on one H100.", "HISS relaxation of the perfect supercell, and band edges in the primitive cell, in our DFT code (168 atoms): 37 s on one H200.", "r²SCAN in our DFT code: both charges' relaxations, the points of both curves, and the searches for lower electronic states (168 atoms): 552 s on 32 vCPUs (AMD EPYC 9755).", "r²SCAN relaxation of the perfect supercell, and band edges in the primitive cell, in our DFT code (168 atoms): 12 s on 32 vCPUs (AMD EPYC)."]}